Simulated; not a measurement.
{"formula": "MnO", "space_group": "P6_3mc", "property": "band gap", "method": {"name": "HSE06, without phonons or spin–orbit coupling", "program": "dft", "known_error": "In our tests on eight chalcogenides of divalent manganese, HSE06 missed the measured gap by 0.3 eV on average, and was about 1 eV too narrow in the one oxide."}, "notes": ["Whether the gap is direct is judged in the zone of the magnetic cell, which is twice as large as the crystal's primitive cell and folds its bands.", "The remaining notes are on the crystal's structure and ground state.", "r²SCAN+U can choose the wrong magnetic order, or give one to a crystal that really has none."], "caution": "The crystal's structure or ground state is in some doubt; see the notes after the results.", "values": {"band_gap_eV": 1.96, "gap_type": "indirect", "least_direct_gap_eV": 2.0, "sizes_of_the_largest_moments_within_atomic_spheres_μB": {"Mn": 4.03}}, "measured": ["Measured on MnO (Fm-3m): band gap 4.13 eV (powder, UV-vis spectroscopy).", "Measured on MnO (Fm-3m): band gap 3.7 eV.", "Measured on MnO (Fm-3m): band gap 4.1 eV (powder, O K-edge x-ray emission and absorption).", "Measured on MnO (Fm-3m): ordered moment 5 μB (for Mn, neutron diffraction).", "Measured on MnO (phase not stated): ordered moment 4.58 μB (for Mn, type-II antiferromagnetic phase)."], "structure": {"cell": {"a": 3.363, "c": 5.431}, "sites": [["Mn", "2b", "1/3", "2/3", 0], ["O", "2b", "1/3", "2/3", 0.3781]], "relaxed_in": "r²SCAN+U (U = 1.7 eV on Mn)", "starting_structure": "a measured one from the Crystallography Open Database"}, "ground_state": {"method": "r²SCAN+U", "program": "dft", "energy_above_hull_meV_per_atom": 0, "band_gap_eV": 1.08, "magnetic_order": "antiferromagnetic"}, "notes_on_the_results": {"notes": ["The remaining notes are on the crystal's structure and ground state.", "The lowest calculated mixture of competing phases rests on the fitted energy of Mn, with which that metal's compounds are usually off by 0.1 eV for each of its atoms, and seldom by over 0.3. Alloys and other metal-rich compounds of Mn are left out in r²SCAN+U, and one of them might lower the mixture.", "In its magnetic order, a distortion strains the crystal by up to 1.5% and shifts atoms by up to 0.06 Å, which is averaged out in the structure that is given."]}, "run_times": {"this_property": ["HSE06 single point with band energies (8 atoms, 72 k-points, bands at 4 k-points, spin-polarised): 28 s on 16 vCPUs (AMD EPYC)."]}}